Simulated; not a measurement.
{"property": "how strain changes a point defect's energies", "host": "bcc Nb", "formula": "Nb", "defect": "Ge on a site of Nb", "symbol": "Ge_Nb", "method": "Plane-wave PAW DFT, in a supercell of 128 sites with 6×6×6 k-points, Methfessel–Paxton smearing of 0.2 eV and the defect's own symmetry, at 0 K and without vibrations, dispersion or spin–orbit coupling. It started on that site and was rattled and relaxed, and no other site was searched. PBEsol relaxed the atoms to 0.005 eV/Å without strain, and to 0.01 at each strain of the series. r²SCAN and RPBE each moved the atoms again, without strain. Each method has its own lattice and elastic constants, and its cutoff's middle is 390 eV in PBEsol, 450 eV in r²SCAN and 390 eV in RPBE. Each relaxed cell was searched for lower electronic states of that symmetry. A strained one starts from the unstrained structure and magnetic order, so another form may come lower under strain. Dipoles come from the stress less the perfect supercell's, averaged over the defect's own symmetry.", "known_error": "On about 4×4×4 k-points the main method (PBEsol, or RPBE in Fe, Co and Ni) missed 63 measured volumes of solutes and vacancies in elemental metals by just over 25% of their mean size on average, with every clear sign right, which narrowly fails a mark that was set beforehand. It was worst in iron and for both vacancies that were checked, whose contractions came out about twice the measured ones. No compound was checked. The series' departures from straight lines depend on the k-mesh, and are unsure.", "definitions": "Strain and stress are positive in tension. The conventional cell's a lies along x and its b in the plane of x and y, and tensors are listed as xx, yy, zz, yz, xz and xy. The elastic dipole is minus the formation energy's slope in the strain, with the atoms' chemical potentials fixed. The relaxation volume is that energy's slope in the pressure, where 1 Å³ is 6.24 meV/GPa. It's the crystal's change of volume at a fixed number of sites. An atom's listed neighbours are only its nearest, and may leave out bonds that are over about a tenth longer. Under biaxial strain the crystal is a film on the named plane with a free face, and under uniaxial stress a bar along the named direction with free sides, both by linear elasticity.", "notes": ["PBEsol's C44 for niobium is about half the measured one."], "host_crystal": {"space_group": "Im-3m", "a_b_c_Å": {"PBEsol": [3.271, 3.271, 3.271], "r²SCAN": [3.303, 3.303, 3.303], "RPBE": [3.329, 3.329, 3.329]}, "volume_per_atom_Å3": {"PBEsol": 17.51, "r²SCAN": 18.02, "RPBE": 18.45}, "bulk_modulus_GPa": {"PBEsol": 182, "r²SCAN": 175, "RPBE": 163}, "elastic_constants_in_PBEsol_GPa": {"C11": 265, "C12": 141, "C44": 15}}, "structure_in_PBEsol": {"point_group_within_0.04_Å": "m-3m", "in_words": "One Ge has 8 Nb at 2.84 Å, and lies on a site of Nb, which in the perfect crystal has 8 neighbours at a mean 2.83 Å.", "nearest_atoms_Å": ["Ge 0.00 0.00 0.00", "Nb 1.64 1.64 -1.64", "Nb -1.64 -1.64 1.64", "Nb -1.64 -1.64 -1.64", "Nb -1.64 1.64 -1.64", "Nb 1.64 1.64 1.64", "Nb 1.64 -1.64 -1.64", "Nb 1.64 -1.64 1.64", "Nb -1.64 1.64 1.64"]}, "Bader_charges_and_volumes_in_PBEsol": "Ge -0.93 e and 19.0 Å³", "elastic_dipole_eV": {"PBEsol": [-4.1, -4.1, -4.1, 0.0, 0.0, 0.0], "r²SCAN": [-4.2, -4.2, -4.2, 0.0, 0.0, 0.0], "RPBE": [-3.7, -3.7, -3.7, 0.0, 0.0, 0.0]}, "relaxation_volume_Å3": {"PBEsol": -3.6, "r²SCAN": -3.9, "RPBE": -3.6}, "slopes_of_the_formation_energy": {"meV_per_%_of_biaxial_strain": {"(1 1 0)": {"PBEsol": 20, "r²SCAN": 20, "RPBE": 19}}, "meV_per_%_of_strain_under_uniaxial_stress": {"[1 0 0]": {"PBEsol": 12, "r²SCAN": 13, "RPBE": 11}}}, "agreement_of_the_methods": "Each of the defect's volumes and slopes has 3 methods. Of the 3 that aren't close to zero, they agree on every sign, and their range is a median 7% of the largest size.", "series_in_PBEsol": {"hydrostatic_pressure": {"volume_change_%": [-1.5, 0.0, 1.5], "pressure_GPa": [2.82, 0.0, -2.65], "defect": {"change_in_formation_energy_meV": [-63, 0, 59], "mean_distance_from_Ge_to_its_8_nearest_Nb_Å": [2.822, 2.839, 2.856]}}, "biaxial_strain_on_(1 1 0)": {"strain_%": [-2.0, -1.0, 0.0, 1.0, 2.0], "stress_GPa": [-2.98, -1.47, 0.0, 1.09, 1.8], "volume_change_per_unit_strain": 0.49, "defect": {"change_in_formation_energy_meV": [-49, -25, 0, 14, 46], "mean_distance_from_Ge_to_its_8_nearest_Nb_Å": [2.826, 2.833, 2.839, 2.843, 2.847]}}, "uniaxial_stress_along_[1 0 0]": {"strain_%": [-1.0, 0.0, 1.0], "stress_GPa": [-1.64, 0.0, 1.69], "volume_change_per_unit_strain": 0.3, "defect": {"change_in_formation_energy_meV": [-17, 0, 8], "mean_distance_from_Ge_to_its_8_nearest_Nb_Å": [2.835, 2.839, 2.842]}}}, "run_times": ["PBEsol relaxation, in the DFT code (128 atoms): 161 s on 32 vCPUs (Intel Xeon).", "PBEsol relaxation and search for lower states of the perfect supercell, in the DFT code (128 atoms): 96 s on 32 vCPUs (AMD EPYC).", "PBEsol relaxation and search for lower states, in the DFT code (128 atoms): 480 s on 32 vCPUs (Intel Xeon).", "PBEsol relaxations and searches for lower states under strain of the perfect supercell, in the DFT code, 3 runs (128 atoms): 195 to 1,196 s each on 32 vCPUs (AMD EPYC).", "PBEsol relaxations and searches for lower states under strain, in the DFT code, 3 runs (128 atoms): 529 to 2,042 s each on 32 vCPUs (AMD EPYC, AMD EPYC 9755, Intel Xeon).", "r²SCAN relaxation and search for lower states of the perfect supercell, in the DFT code (128 atoms): 121 s on 32 vCPUs (AMD EPYC).", "r²SCAN relaxation and search for lower states, in the DFT code (128 atoms): 1,165 s on 32 vCPUs (Intel Xeon).", "RPBE relaxation and search for lower states of the perfect supercell, in the DFT code (128 atoms): 129 s on 32 vCPUs (AMD EPYC).", "RPBE relaxation and search for lower states, in the DFT code (128 atoms): 725 s on 32 vCPUs (AMD EPYC)."]}